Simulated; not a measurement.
{"formula": "Rh4Zn3Ge", "space_group": "I4/mmm", "property": "electric field gradients and quadrupole couplings", "method": {"name": "r²SCAN", "program": "dft", "known_error": "In our tests on 74 crystals, 83 quadrupole couplings of various elements lay typically 10% from the measured ones, and within 25% four times in five, though small ones can be far off."}, "notes": ["The gradients are for atoms at rest. Vzz is the tensor's principal value of largest size. A coupling is the size of eQVzz/h, for the isotope's tabulated quadrupole moment Q (Stone, IAEA, INDC(NDS)-0833, 2021). A site's number counts its element's sites in the structure's order."], "caution": "Some of these results are doubtful; see the notes after them.", "values": {"sites": {"Rh": {"Vzz_1e21_V_per_m2": 2.53, "asymmetry": 0.9}, "Zn1": {"Vzz_1e21_V_per_m2": -1.85, "asymmetry": 0.0, "Vzz_axis": "along c", "isotope": "67Zn", "quadrupole_coupling_size_MHz": 5.46, "highest_NQR_line_MHz": 1.64}, "Zn2": {"Vzz_1e21_V_per_m2": 0.84, "asymmetry": 0.0, "Vzz_axis": "along c", "isotope": "67Zn", "quadrupole_coupling_size_MHz": 2.49, "highest_NQR_line_MHz": 0.747}, "Ge": {"Vzz_1e21_V_per_m2": 0.37, "asymmetry": 0.0, "isotope": "73Ge", "quadrupole_coupling_size_MHz": 1.77, "highest_NQR_line_MHz": 0.295}}}, "structure": {"cell": {"a": 4.222, "c": 11.953}, "sites": [["Rh", "8g", 0, 0.5, 0.1219], ["Zn", "2a", 0, 0, 0], ["Zn", "4e", 0, 0, 0.2467], ["Ge", "2b", 0, 0, 0.5]], "relaxed_in": "r²SCAN", "starting_structure": "a calculated one from the Alexandria database"}, "ground_state": {"method": "r²SCAN", "program": "dft", "energy_above_hull_meV_per_atom": 8, "magnetic_order": "none"}, "notes_on_the_results": {"notes": ["At Rh and Ge, a coarser mesh of k-points may change the gradient by up to a quarter, or by 0.04 × 10²¹ V/m² where it is small.", "Where the asymmetry is near 1, Vzz's sign and axis say little.", "The remaining notes are on the crystal's structure and ground state.", "The crystal lies 8 meV per atom above another structure of this formula, one built by analogy with a form of Rh₄Zn₃In, in space group R-3m."]}, "run_times": {"this_property": ["r²SCAN single point with electric field gradients (8 atoms, 4,000 k-points): 15 s on 16 vCPUs (AMD EPYC).", "r²SCAN single point with electric field gradients (8 atoms, 1,728 k-points): 23 s on 4 vCPUs (AMD EPYC).", "Together these used 5.5 vCPU-minutes."]}}